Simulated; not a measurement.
{"formula": "KSbCl6", "space_group": "C2/c", "property": "electric field gradients and quadrupole couplings", "method": {"name": "r²SCAN+rVV10", "program": "dft", "known_error": "In our tests on 74 crystals, 83 quadrupole couplings of various elements lay typically 10% from the measured ones, and within 25% four times in five, though small ones can be far off."}, "notes": ["The gradients are for atoms at rest. Vzz is the tensor's principal value of largest size. A coupling is the size of eQVzz/h, for the isotope's tabulated quadrupole moment Q (Stone, IAEA, INDC(NDS)-0833, 2021). A site's number counts its element's sites in the structure's order.", "Spin–orbit coupling is left out, which can move the gradients at and beside Sb. In our tests it moved some heavy elements' by next to nothing, and Bi's in Bi₂Se₃ by over half.", "The remaining notes are on the crystal's structure and ground state.", "The gap of a halide in r²SCAN+rVV10 is typically 25 to 35% too narrow, by our tests."], "caution": "The crystal's structure or ground state is in some doubt; see the notes after the results.", "values": {"sites": {"K": {"Vzz_1e21_V_per_m2": -0.53, "asymmetry": 0.29, "isotope": "39K", "quadrupole_coupling_size_MHz": 0.767, "highest_NQR_line_MHz": 0.389}, "Sb": {"Vzz_1e21_V_per_m2": -2.87, "asymmetry": 0.46, "isotope": "121Sb", "quadrupole_coupling_size_MHz": 37.6, "highest_NQR_line_MHz": 10.9}, "Cl1": {"Vzz_1e21_V_per_m2": 25.5, "asymmetry": 0.04, "Vzz_axis": "towards a neighbouring Sb", "isotope": "35Cl", "quadrupole_coupling_size_MHz": 50.4, "highest_NQR_line_MHz": 25.2}, "Cl2": {"Vzz_1e21_V_per_m2": 23.9, "asymmetry": 0.15, "Vzz_axis": "towards a neighbouring Sb", "isotope": "35Cl", "quadrupole_coupling_size_MHz": 47.2, "highest_NQR_line_MHz": 23.7}, "Cl3": {"Vzz_1e21_V_per_m2": 23.2, "asymmetry": 0.07, "Vzz_axis": "towards a neighbouring Sb", "isotope": "35Cl", "quadrupole_coupling_size_MHz": 45.9, "highest_NQR_line_MHz": 22.9}}}, "structure": {"cell": {"a": 9.74, "b": 9.008, "c": 10.451, "beta": 90.98}, "sites": [["K", "4e", 0, 0.5242, 0.25], ["Sb", "4c", 0.25, 0.25, 0], ["Cl", "8f", 0.0188, 0.1922, 0.9422], ["Cl", "8f", 0.1962, 0.2286, 0.2223], ["Cl", "8f", 0.1938, 0.4906, 0.5025]], "relaxed_in": "r²SCAN+rVV10", "starting_structure": "a calculated one from the Alexandria database"}, "ground_state": {"method": "r²SCAN+rVV10", "program": "dft", "energy_above_hull_meV_per_atom": 0, "magnetic_order": "none"}, "notes_on_the_results": {"notes": ["By Löwdin's projections, Cl1's p orbital along the axis of Vzz holds 1.50 electrons, and the two across it 1.95 each on average; Cl2's p orbital along the axis of Vzz holds 1.52 electrons, and the two across it 1.95 each on average; Cl3's p orbital along the axis of Vzz holds 1.53 electrons, and the two across it 1.95 each on average. These counts move charge from anions to cations, so they compare only between sites with like neighbours, and to about 0.03 electron. In our tests such counts followed large changes of a gradient, but not always those of about 10%.", "The remaining notes are on the crystal's structure and ground state.", "The crystal's relaxation moved far from the starting structure."]}, "run_times": {"this_property": ["r²SCAN+rVV10 single point with electric field gradients (16 atoms, 96 k-points): 10 s on 16 vCPUs (AMD EPYC).", "r²SCAN+rVV10 single point (16 atoms, 96 k-points): 12 s on 16 vCPUs (AMD EPYC).", "Together these used 5.9 vCPU-minutes."]}}